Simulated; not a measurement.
{"reaction": "Si(vinyl)(NMe2)3 → SiH(NMe2)3 + C2H2", "what": "β-Hydride elimination from vinyl in tris(dimethylamino)(vinyl)silane, in the gas", "ligands": {"vinyl": "vinyl", "NMe2": "dimethylamido"}, "about": "Each species is calculated as one uncharged molecule in vacuum, in its lowest form found, whatever its form in a real solid, liquid or vapour. Molecules are chosen to fill series, and some have never been made.", "series": ["β-Hydride elimination from vinyl in M(vinyl)(NMe2)3, in the gas", "β-Hydride elimination from X in Si(NMe2)3X, in the gas", "β-Hydride elimination from vinyl in Si(vinyl)Z3, in the gas"], "method": {"program": "The DFT code, in Gaussian basis sets, with all electrons and scalar relativity (X2C).", "structures": "Shapes, conformers and spins were searched with the learned potential OrbMol-v2. The lowest few of each spin were then relaxed in PBE0-D3(BJ), which also gave the harmonic vibrations. That used x2c-TZVPPall on C and H, and the energies' basis on other atoms.", "energies": "Single points on those structures, each with a search for lower electronic states, in x2c-TZVPPall (quadruple zeta from K on) with added diffuse functions, and with no counterpoise correction. Open shells are unrestricted, and so is a singlet where that lowers it. Each species has the spin that is lowest in ωB97M-V, which is the main method. ωB97M(2) is a double hybrid.", "CCSD(T)": "On restricted Hartree–Fock orbitals, in x2c-TZVPPall, plus MP2's change on going to x2c-QZVPPall with added diffuse functions. Hf to Hg instead have cc-pwCVTZ-PP and cc-pwCVQZ-PP, with core potentials. The valence is correlated, with any shells just under it, and the rest is frozen. It isn't extrapolated to a complete basis.", "thermal_terms": "An ideal gas at 1 bar, of rigid rotors with PBE0-D3(BJ)'s unscaled harmonic vibrations. The entropy of modes under about 100 cm⁻¹ is damped by Grimme's formula. Only one conformer counts, so entropies and free energies of floppy molecules are rough. All the methods share these terms, and the spin–orbit shift.", "charges_and_bond_orders": "Intrinsic charges and spin populations come from the DFT code's own form of intrinsic atomic orbitals, and bond orders are Wiberg–Mayer indices in similar orbitals.", "spin_orbit_coupling": "Only degenerate radicals' first-order lowering is counted, from their PBE0 orbitals, or for a free atom from the DFT code's built-in PBE atom."}, "check_against_measurements": "This kind of step is unchecked, as the check had no such case. On 16 measured enthalpies of reductive elimination (of H2, CH4, SiH4 or a halogen, mostly from groups 13 and 14), ωB97M-V is off by a mean of 11 kJ/mol (3.7%), and passes the marks that were set beforehand.", "check_of_the_search": "Of 139 random reactions that were searched again, with 2.5 times the effort and other random starts, 0 of 263 species and 2 of 32 saddles came out over 4 kJ/mol lower. The largest fall in a barrier was 41 kJ/mol (13%). The reaction enthalpies moved by a mean of 0.1 kJ/mol (0.04%). That leaves out 1 whose repeat hadn't ended.", "products_less_reactants": {"enthalpy_at_298_K_kJ_per_mol": {"ωB97M-V": 185.7, "PBE0-D3(BJ)": 203.7, "r²SCAN-D4": 195.0, "ωB97M(2)": 179.6, "CCSD(T)": 178.0}, "agreement": "The 5 values agree on its sign. They span 26 kJ/mol, or 14% of ωB97M-V's.", "its_parts_kJ_per_mol": {"ωB97M-V electronic energy": 201.0, "spin–orbit shift": 0.0, "PBE0-D3(BJ) zero-point energy": -17.8, "heating to 298 K": 2.5}, "PBE0-D3(BJ)_entropy_at_298_K_J_per_mol_K": 144, "ωB97M-V_Gibbs_energy_at_1_bar_kJ_per_mol": {"298 K": 143, "500 K": 112, "700 K": 82}, "D3(BJ)_dispersion's_part_of_PBE0's_value_kJ_per_mol": 16.9}, "barrier": {"path": "One step, in the reactant's spin, in which a hydrogen moves from the ligand's β carbon to the centre, through a four-membered ring. No other mechanism was searched, and one may be faster.", "search": "It's the lowest found in 40 tries with the learned potential OrbMol-v2, refined in PBE0-D3(BJ). Only the potential's own saddle, which lies close by, was followed downhill to both sides.", "check_against_measurements": "This reaction counts as unchecked, as the check had too few cases like it. A check on 9 measured activation energies (of β-hydride elimination from alkyls of B, Al and Ga, and of the decay of SiH4, Si2H6 and GeH4) missed its marks, as only 5 gave a saddle in PBE0. With ωB97M-V added for such saddles, 9 of the same cases give one, and ωB97M-V is off by a mean of 10 kJ/mol (6.3%), and most on Si2H6, whose saddle lies under its products. Its changes between like molecules are 83% off, and too few are clear for a verdict.", "from_the_separate_reactants_to_the_saddle_without_tunnelling": {"enthalpy_at_298_K_kJ_per_mol": {"ωB97M-V": 365.1, "PBE0-D3(BJ)": 362.0, "r²SCAN-D4": 347.1, "ωB97M(2)": 369.4, "CCSD(T)": 369.9}, "agreement": "The 5 values agree on its sign. They span 23 kJ/mol, or 6% of ωB97M-V's.", "its_parts_kJ_per_mol": {"ωB97M-V electronic energy": 381.5, "spin–orbit shift": 0.0, "PBE0-D3(BJ) zero-point energy": -17.1, "heating to 298 K": 0.6}, "PBE0-D3(BJ)_entropy_at_298_K_J_per_mol_K": 6, "ωB97M-V_Gibbs_energy_at_1_bar_kJ_per_mol": {"298 K": 363, "500 K": 362, "700 K": 361}, "D3(BJ)_dispersion's_part_of_PBE0's_value_kJ_per_mol": 0.6}, "saddle_in_PBE0-D3(BJ)": {"imaginary_wavenumber_cm⁻¹": 401, "breaking": [{"bond": "C–H", "length_Å": 1.302, "order": 0.52}, {"bond": "Si–C", "length_Å": 3.071, "order": 0.1}], "forming": [{"bond": "Si–H", "length_Å": 1.636, "order": 0.35}], "moving_hydrogen's_intrinsic_charge_e": -0.02, "centre's_intrinsic_charge_e": 1.42, "atoms_Å": "Si 0.000 0.000 0.000; C 0.828 1.909 1.572; C -0.083 2.772 1.318; H 1.852 1.771 1.900; H 0.527 0.654 1.404; H 0.095 3.823 1.535; C 1.607 -2.012 0.951; N 0.349 -1.627 0.364; C -0.546 -2.726 0.097; H 2.221 -1.133 1.158; H 2.183 -2.669 0.285; H 1.459 -2.546 1.898; H -0.769 -3.286 1.014; H -1.484 -2.353 -0.311; H -0.112 -3.431 -0.625; C 1.698 -0.287 -2.147; N 0.816 0.557 -1.376; C 0.826 1.937 -1.811; H 2.740 0.051 -2.076; H 1.646 -1.317 -1.799; H 1.417 -0.272 -3.206; H 1.830 2.369 -1.724; H 0.156 2.536 -1.197; H 0.518 2.008 -2.861; C -2.359 0.192 1.297; N -1.651 0.325 0.042; C -2.354 1.122 -0.934; H -1.785 -0.418 1.996; H -3.326 -0.299 1.138; H -2.525 1.171 1.758; H -1.798 1.156 -1.870; H -2.502 2.146 -0.576; H -3.334 0.677 -1.143"}}, "rates": {"method": "Transition-state theory for this one path, with no tunnelling or recrossing. It's capped where the step or its reverse would outrun the collisions of hard spheres 5 Å across. It's the forward rate alone, in the high-pressure limit, so a small molecule at a reactor's pressure can be far slower, and a surface far faster. The rates aren't checked against measurements, and an error of 10 kJ/mol changes one 8-fold at 300 °C. The methods share their entropies, whose error can be tenfold too, and isn't in the spread.", "200 °C": {"log10_of_the_rate_per_s": {"ωB97M-V": -27.0, "PBE0-D3(BJ)": -26.7, "r²SCAN-D4": -25.0, "ωB97M(2)": -27.5, "CCSD(T)": -27.5}, "spread_across_methods_in_powers_of_ten": 2.5, "in_ωB97M-V": {"set_by": "the saddle", "ΔH_kJ_per_mol": 365, "log10_of_the_prefactor_of_exp(−ΔH/RT)_per_s": 13.3}}, "300 °C": {"log10_of_the_rate_per_s": {"ωB97M-V": -19.9, "PBE0-D3(BJ)": -19.6, "r²SCAN-D4": -18.2, "ωB97M(2)": -20.3, "CCSD(T)": -20.3}, "spread_across_methods_in_powers_of_ten": 2.1, "in_ωB97M-V": {"set_by": "the saddle", "ΔH_kJ_per_mol": 366, "log10_of_the_prefactor_of_exp(−ΔH/RT)_per_s": 13.4}}, "400 °C": {"log10_of_the_rate_per_s": {"ωB97M-V": -14.9, "PBE0-D3(BJ)": -14.6, "r²SCAN-D4": -13.5, "ωB97M(2)": -15.2, "CCSD(T)": -15.2}, "spread_across_methods_in_powers_of_ten": 1.8, "in_ωB97M-V": {"set_by": "the saddle", "ΔH_kJ_per_mol": 366, "log10_of_the_prefactor_of_exp(−ΔH/RT)_per_s": 13.5}}}, "species": [{"species": "Si(vinyl)(NMe2)3", "name": "tris(dimethylamino)(vinyl)silane", "formula": "C8H21N3Si", "spin": "singlet", "starts_relaxed": {"by the learned potential": 40, "by DFT, until clearly higher": 2}, "in_PBE0-D3(BJ)": {"bonds_to_the_centre": [{"ligand": "vinyl", "count": 1, "distances_Å": {"Si–C": 1.865}, "bond_order": 0.81, "relaxed_force_constant_N_per_m": 292, "ligand's_intrinsic_charge_e": -0.32}, {"ligand": "NMe2", "count": 3, "distances_Å": {"Si–N": 1.72}, "bond_order": 0.82, "relaxed_force_constant_N_per_m": 415, "ligand's_intrinsic_charge_e": -0.36}], "angles_degrees": {"C–Si–N": [108, 109], "N–Si–N": [110, 111]}, "centre's_charge_e": {"intrinsic": 1.41, "Bader": 3.09}, "dipole_moment_D": 0.38, "highest_filled_level_eV": -6.01, "orbital_gap_eV": 5.77, "zero_point_energy_kJ_per_mol": 765.7, "entropy_at_298_K_J_per_mol_K": 548, "strongest_harmonic_infrared_bands_[cm⁻¹,km/mol]": [[1245, 223], [1332, 216], [2970, 332], [2975, 280], [3014, 321]], "atoms_Å": "Si 0.000 0.000 0.000; C 2.076 1.552 1.121; C 0.877 1.004 1.304; H 2.579 2.128 1.892; H 2.604 1.445 0.177; H 0.404 1.151 2.274; C -0.756 -2.667 0.025; N 0.224 -1.667 0.357; C 1.507 -2.215 0.713; H -1.715 -2.198 -0.199; H -0.906 -3.362 0.862; H -0.462 -3.269 -0.848; H 1.970 -2.768 -0.118; H 2.192 -1.420 1.009; H 1.415 -2.911 1.556; C 0.998 -0.588 -2.534; N 0.653 0.392 -1.540; C 0.663 1.745 -2.034; H 2.004 -0.408 -2.937; H 0.984 -1.588 -2.101; H 0.301 -0.578 -3.385; H 1.657 2.026 -2.409; H 0.397 2.445 -1.241; H -0.048 1.888 -2.861; C -2.435 0.349 1.252; N -1.676 0.383 0.029; C -2.494 0.475 -1.150; H -1.776 0.265 2.116; H -3.126 -0.507 1.283; H -3.036 1.260 1.375; H -1.871 0.479 -2.044; H -3.093 1.395 -1.148; H -3.196 -0.369 -1.232"}}, {"species": "SiH(NMe2)3", "name": "tris(dimethylamino)silane (3DMAS)", "formula": "C6H19N3Si", "spin": "singlet", "starts_relaxed": {"by the learned potential": 32, "by DFT, until clearly higher": 3}, "in_PBE0-D3(BJ)": {"bonds_to_the_centre": [{"ligand": "H", "count": 1, "distances_Å": {"Si–H": 1.49}, "bond_order": 0.85, "relaxed_force_constant_N_per_m": 272, "ligand's_intrinsic_charge_e": -0.19}, {"ligand": "NMe2", "count": 3, "distances_Å": {"Si–N": 1.72}, "bond_order": 0.83, "relaxed_force_constant_N_per_m": 409, "ligand's_intrinsic_charge_e": -0.37}], "angles_degrees": {"H–Si–N": [104, 118], "N–Si–N": [106, 120]}, "centre's_charge_e": {"intrinsic": 1.27, "Bader": 3.05}, "dipole_moment_D": 0.65, "highest_filled_level_eV": -5.84, "orbital_gap_eV": 5.58, "zero_point_energy_kJ_per_mol": 676.4, "entropy_at_298_K_J_per_mol_K": 493, "strongest_harmonic_infrared_bands_[cm⁻¹,km/mol]": [[1024, 388], [1248, 169], [1331, 208], [2979, 543], [3016, 316]], "atoms_Å": "Si 0.000 0.000 0.000; H -1.024 0.821 -0.705; C -0.105 -2.627 0.868; N -0.744 -1.541 0.170; C -1.816 -1.969 -0.690; H -0.821 -3.164 1.503; H 0.692 -2.250 1.511; H 0.335 -3.361 0.178; H -1.476 -2.673 -1.464; H -2.604 -2.472 -0.115; H -2.267 -1.111 -1.192; C 1.424 1.523 1.830; N 0.462 0.478 1.583; C -0.320 0.158 2.751; H 0.942 2.440 2.196; H 2.155 1.215 2.589; H 1.965 1.768 0.916; H -1.063 -0.602 2.516; H -0.846 1.041 3.141; H 0.318 -0.223 3.560; C 1.340 0.556 -2.359; N 1.406 0.160 -0.977; C 2.662 -0.445 -0.613; H 2.116 1.296 -2.594; H 1.482 -0.294 -3.043; H 0.372 1.007 -2.580; H 2.868 -1.353 -1.198; H 3.498 0.248 -0.779; H 2.662 -0.717 0.443"}}, {"species": "C2H2", "name": "acetylene", "formula": "C2H2", "smiles": "C#C", "spin": "singlet"}], "run_times": ["search over shapes, conformers and spins, with the learned potential OrbMol-v2, 3 runs (4 to 33 atoms): 14 to 148 s each on 4 vCPUs (AMD EPYC).", "PBE0-D3(BJ) relaxations and vibrations, in the DFT code, 2 runs (29 to 33 atoms): 75 to 184 s each on 16 vCPUs (AMD EPYC).", "single points in four functionals, with PBE0's charges and bond orders, in the DFT code, 3 runs (29 to 33 atoms): 69 to 168 s each on 16 vCPUs (AMD EPYC).", "PBE0-D3(BJ) relaxations and vibrations, in the DFT code (4 atoms): 8 s on 4 vCPUs (AMD EPYC).", "single points in four functionals, with PBE0's charges and bond orders, in the DFT code (4 atoms): 18 s on 4 vCPUs (AMD EPYC).", "CCSD(T) in a triple-zeta basis, and MP2 in a quadruple-zeta one, in the DFT code, 3 runs (29 to 33 atoms): 32 to 68 s each on one H200.", "CCSD(T) in a triple-zeta basis, and MP2 in a quadruple-zeta one, in the DFT code (4 atoms): 8 s on 4 vCPUs (AMD EPYC).", "search for the saddle point, with the learned potential OrbMol-v2 (33 atoms): 1,983 s on 4 vCPUs (AMD EPYC).", "PBE0-D3(BJ) saddle search and vibrations, in the DFT code (33 atoms): 159 s on 16 vCPUs (AMD EPYC)."]}